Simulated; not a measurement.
{"subject": "Segregation of Zn in place of Si to the Σ11 (113)[1-10] symmetric tilt boundary of CoSi2 (fluorite)", "series": ["Guests in place of Si at the Σ11 (113)[1-10] symmetric tilt boundary of CoSi2 (fluorite), in which the guest changes", "Zn in place of Si at the grain boundaries of CoSi2 (fluorite), in which the boundary changes"], "method": "Plane-wave PAW r²SCAN, at a cutoff of 510 eV, with no spin–orbit coupling, zero-point energy or entropy. The periodic cell has 180 sites and one guest for every 0.94 nm² of the boundary, 8.4 Å from its images. Its size is fixed, and its second boundary, whose atoms are held, is 12.1 Å away. The learned potential PET-MAD proposed forms at the boundary from 94 starts. r²SCAN relaxed 12 of those forms, mostly the likeliest to be lowest. The perfect crystal, in a cell of 96 sites, was searched likewise. Throughout, the perfect crystal included, the guest replaces one Si atom. It may prefer another sort of site, which isn't compared here. A guest beside a vacancy wasn't tried, and a large one may lie lower there. Relaxations ran to 0.015 eV/Å, looser than the program's default, on 4 k-points with a Gaussian smearing of 0.25 eV. Each energy is a single point on 25 k-points, at a smearing of 0.15 eV, with a search for lower electronic states, extrapolated to no smearing. In those the program solves a few k-points and interpolates to the rest, which isn't its default, and the search's trials take a coarser mesh. The other cells' meshes are about as dense. The other methods are such single points on r²SCAN's lowest structures, scaled to their own volume of CoSi2: PBEsol (390 eV, lengths × 0.9993) and RPBE (390 eV, lengths × 1.0144). Neighbours are an element's atoms up to 1.25 times as far as its nearest. A Bader charge is left out where the program warned that the basins are ill-defined. A segregation energy is a form's energy less that of the guest's lowest form in the perfect crystal, so a negative one means that the boundary binds it. Whether the guest would dissolve or precipitate isn't tested.", "known_errors": "In our tests on 6 cases in conducting compounds, twice the area moved the lowest segregation energy by 0.03 eV on average (3% of the mean size, and at most 0.05 eV), and the change in the work of separation by 0.02 eV on average (2% of the mean size, and at most 0.03 eV). Harder searches on other potentials found a form over 0.05 eV lower, in the bulk or at the boundary, in 1 of 20 random cases, and on the faces in 1 of 20. The wider cells were of NiAl, RuAl and TiN, the searches were in those, ZrN and TaN, and neither had a silicide or an antisite. ", "lab_check": "Too few measurements could be compared to pass or fail our segregation energies in conducting compounds. Against the only one, a loosely measured free energy in NiAl, r²SCAN bound the guest too strongly, by 438% of the measured size.", "clean_boundary": {"method": "r²SCAN", "crystal": "fluorite", "sigma": 11, "disorientation_deg": 50.48, "energy_J_m2": 1.024, "excess_volume_A": 0.06, "roomiest_hole_radius_A": 2.29, "roomiest_hole_radius_in_the_bulk_A": 2.3, "repeat_in_coincidence_cells": 2, "found_by": "A search of 2,272 trials on interatomic potentials, ranked by the learned PET-MAD, varied the grains' slide, the boundary's number of atoms and its repeat, at the crystal's composition. r²SCAN relaxed the lowest candidates, and this is the lowest of those that ended soundly, or the simplest that ties with it."}, "in_the_perfect_crystal": [{"form": "in place of Si", "r²SCAN": {"site_without_the_guest": {"neighbours": "4 Co at a mean 2.30 Å and 6 Si at a mean 2.66 Å", "Voronoi_volume_A3": 13.5}, "guest_to_neighbours_A": {"Co": [2.37, 2.37, 2.37, 2.37], "Si": [2.66, 2.67, 2.67, 2.67, 2.67, 2.67]}, "guest_Voronoi_volume_A3": 14.1, "largest_move_of_the_host_A": 0.07, "guest_Bader_charge_e": 0.36}}], "at_the_boundary": [{"form": "in place of Si, 1.5 Å from the plane", "such_places_per_nm2": 2.13, "r²SCAN": {"site_without_the_guest": {"neighbours": "4 Co at a mean 2.42 Å and 6 Si at a mean 2.67 Å", "Voronoi_volume_A3": 14.2}, "guest_to_neighbours_A": {"Co": [2.46, 2.54, 2.58, 2.61], "Si": [2.5, 2.51, 2.54, 2.6, 2.75, 3.01]}, "guest_Voronoi_volume_A3": 14.7, "largest_move_of_the_host_A": 0.15, "segregation_energy_eV": -1.03}}, {"form": "in place of Si, on the plane (the roomiest site)", "such_places_per_nm2": 2.13, "r²SCAN": {"site_without_the_guest": {"neighbours": "4 Co at a mean 2.33 Å and 6 Si at a mean 2.74 Å", "Voronoi_volume_A3": 14.8}, "guest_to_neighbours_A": {"Co": [2.43, 2.45, 2.52, 2.53], "Si": [2.51, 2.68, 2.71, 2.74, 2.79, 2.83]}, "guest_Voronoi_volume_A3": 15.7, "largest_move_of_the_host_A": 0.16, "segregation_energy_eV": -0.99}}, {"form": "in place of Si, on the plane", "such_places_per_nm2": 2.13, "r²SCAN": {"site_without_the_guest": {"neighbours": "4 Co at a mean 2.33 Å and 6 Si at a mean 2.73 Å", "Voronoi_volume_A3": 14.7}, "guest_to_neighbours_A": {"Co": [2.43, 2.45, 2.5, 2.54], "Si": [2.5, 2.67, 2.73, 2.74, 2.77, 2.83]}, "guest_Voronoi_volume_A3": 15.6, "largest_move_of_the_host_A": 0.16, "segregation_energy_eV": -0.97}}, {"form": "in place of Si, 1.4 Å from the plane", "such_places_per_nm2": 2.13, "r²SCAN": {"site_without_the_guest": {"neighbours": "4 Co at a mean 2.41 Å and 6 Si at a mean 2.69 Å", "Voronoi_volume_A3": 14.2}, "guest_to_neighbours_A": {"Co": [2.45, 2.55, 2.56, 2.62], "Si": [2.55, 2.56, 2.57, 2.6, 2.76, 3.04]}, "guest_Voronoi_volume_A3": 15.0, "largest_move_of_the_host_A": 0.17, "segregation_energy_eV": -0.92}}, {"form": "in place of Si, 1.6 Å from the plane", "such_places_per_nm2": 2.13, "r²SCAN": {"site_without_the_guest": {"neighbours": "5 Co at a mean 2.37 Å and 5 Si at a mean 2.63 Å", "Voronoi_volume_A3": 12.6}, "guest_to_neighbours_A": {"Co": [2.39, 2.43, 2.43, 2.53, 2.6], "Si": [2.45, 2.51, 2.66, 2.73, 2.82, 3.0]}, "guest_Voronoi_volume_A3": 13.3, "largest_move_of_the_host_A": 0.14, "segregation_energy_eV": -0.89}}, {"form": "in place of Si, 1.5 Å from the plane", "such_places_per_nm2": 2.13, "r²SCAN": {"site_without_the_guest": {"neighbours": "4 Co at a mean 2.38 Å and 6 Si at a mean 2.69 Å", "Voronoi_volume_A3": 13.7}, "guest_to_neighbours_A": {"Co": [2.4, 2.52, 2.54, 2.59], "Si": [2.51, 2.53, 2.56, 2.6, 2.92, 2.99]}, "guest_Voronoi_volume_A3": 14.4, "largest_move_of_the_host_A": 0.17, "segregation_energy_eV": -0.76}}, {"form": "in place of Si, 1.1 Å from the plane (the tightest site)", "such_places_per_nm2": 2.13, "r²SCAN": {"site_without_the_guest": {"neighbours": "4 Co at a mean 2.34 Å and 6 Si at a mean 2.54 Å", "Voronoi_volume_A3": 12.1}, "guest_to_neighbours_A": {"Co": [2.32, 2.34, 2.49, 2.56], "Si": [2.35, 2.41, 2.45, 2.59, 2.76, 2.8]}, "guest_Voronoi_volume_A3": 12.6, "largest_move_of_the_host_A": 0.14, "guest_Bader_charge_e": 0.17, "segregation_energy_eV": -0.72}}], "lowest_form": {"segregation_energy_eV": {"r²SCAN": -1.03, "PBEsol": -0.97, "RPBE": -0.94}, "agreement": "The methods agree on the sign. In r²SCAN, PBEsol and RPBE the boundary binds the guest. They span 0.09 eV, or 9% of the largest."}, "structure": {"about": "The lowest form at the boundary, relaxed in r²SCAN, in Å, from the guest outwards. The boundary is normal to z.", "cell": [[9.397, 6.233, 0.0], [-5.638, 6.233, 0.0], [0.0, 0.0, 24.167]], "atoms": "Zn 0.00 0.00 0.00; Co -0.03 -0.96 -2.27; Si 1.77 -1.47 -0.99; Si -1.86 1.66 0.25; Si -1.81 -1.49 -0.98; Co 2.03 -0.49 1.44; Co -2.07 -0.53 1.46; Si 1.83 1.83 0.26; Co -0.04 2.52 -0.70; Si -0.01 -0.09 2.75; Si -0.03 1.32 -2.71; Si 1.88 1.65 2.50; Si -1.92 1.59 2.53; Si -0.15 3.35 1.43; Si 3.70 0.19 -0.18; Si -0.02 -3.21 -1.94; Si 2.02 -2.87 1.45; Si -3.80 0.19 -0.18; Si -2.04 -2.88 1.44; Si 1.87 -0.36 -3.43; Si -1.91 -0.37 -3.44; Si 1.85 3.04 -1.94; Si -1.90 3.00 -2.01; Co -0.03 2.27 3.43; Co 3.74 -2.08 0.08; Co -1.92 -3.82 -0.67; Co -3.79 -2.10 0.08; Si -0.01 -4.38 0.27; Co 3.73 -0.91 -2.17; Si 1.87 -1.61 3.69; Co -3.78 -0.93 -2.17; Si -1.91 -1.65 3.69; Co -3.74 2.46 -0.68; Co 3.76 2.46 -0.69; Co 1.86 1.90 -3.92; Si -0.02 -2.05 -4.27; Si 3.75 0.00 2.93; Co -1.90 1.88 -3.96; Si -3.81 0.00 2.92; Si 3.74 1.33 -2.73; Si -3.77 1.32 -2.73; Si 0.06 4.77 -0.98; Co -0.03 -1.06 4.85; Si -0.01 -4.57 2.51; Si 3.84 3.38 1.44; Si -3.77 -3.24 -2.00; Si -0.02 1.18 5.45; Co -1.91 -3.97 3.44; Co 3.75 2.34 3.46; Co -3.77 2.33 3.47; Si -0.02 2.45 -5.13; Si -0.03 -3.34 4.68; Co 5.56 -0.50 1.39; Co -5.60 -0.46 1.34; Si 1.85 2.88 4.68; Si -1.89 2.88 4.69; Co -0.02 -4.35 -3.92; Si 5.61 1.69 0.27; Si -0.02 4.57 3.69; Si -1.90 -4.90 -2.73; Co 1.86 -1.47 -5.43; Co -1.91 -1.47 -5.44; Si -5.74 -1.48 -0.99; Si 3.74 -2.04 -4.25; Si -3.78 -2.04 -4.25; Co 1.86 5.34 -2.18; Si 1.86 4.20 -4.24; Si 1.85 0.79 -5.93; Co 3.76 -1.07 4.91; Co -3.79 -1.07 4.91; Si -1.89 0.78 -5.96; Si 5.60 1.61 2.54; Si 1.85 -0.50 6.12; Si -1.89 -0.52 6.15; Si -1.89 -6.17 -0.07; Si 5.61 -0.36 -3.43; Si -5.64 -0.36 -3.43; Si -1.89 -3.78 -5.14; Si -0.02 -0.90 -6.63; Si 3.74 1.19 5.45; Si -3.78 1.19 5.46; Si 3.73 2.46 -5.13; Si -3.78 2.46 -5.13; Si -3.76 -3.34 4.70; Si -5.66 -1.62 3.69; Si 1.87 6.17 2.79; Co 5.62 1.88 -3.96; Co 1.86 1.75 6.66; Co -1.90 1.74 6.67; Co -0.02 4.76 -5.43; Si -0.03 -2.17 6.95; Co 1.85 5.17 4.86; Co -0.02 1.34 -7.23; Si 3.74 -0.91 -6.63; Si -1.90 -5.05 5.46; Si -3.79 -0.91 -6.64; Co -5.66 -1.47 -5.42; Co -0.02 -4.48 6.66; Si 1.85 -2.61 -7.40; Si -1.89 -2.61 -7.41; Si -0.02 2.31 7.85; Si 3.75 -2.19 6.97; Co 3.74 1.35 -7.20; Si -3.78 -2.19 6.97; Si 5.62 0.78 -5.96; Si -0.01 3.62 -7.40; Co -3.78 1.34 -7.20; Si -5.66 0.79 -5.94; Si 1.85 4.05 6.95; Si 5.63 -0.52 6.16; Si -5.67 -0.50 6.14; Co 1.86 -1.60 8.13; Co -1.90 -1.62 8.17; Si 1.86 5.33 -6.63; Si -1.90 1.90 -8.39; Si 1.86 1.93 -8.39; Si 1.87 0.64 8.65; Co -0.01 -1.99 -8.65; Si -1.91 0.63 8.66; Co 5.62 1.74 6.67; Co -1.90 -4.89 -7.23; Si -1.90 -3.92 7.85; Si 3.74 2.32 7.84; Si -3.78 2.32 7.84; Si 3.73 3.62 -7.39; Si -0.03 0.34 -9.30; Co -0.02 4.61 8.18; Si -0.01 -1.05 9.36; Si -0.02 -4.30 -8.40; Co 3.73 -2.06 -8.63; Co -3.79 -2.06 -8.63; Co 1.87 4.24 -8.65; Si 1.87 -1.32 -9.55; Si -1.91 -1.38 -9.58; Si 3.75 0.28 -9.19; Si -3.77 0.28 -9.19; Co -0.02 1.19 9.91; Co -5.66 -1.60 8.13; Si 3.73 -1.05 9.36; Si -3.78 -1.05 9.36; Si 5.62 1.90 -8.39; Si 5.61 0.63 8.66; Si -5.65 0.64 8.65; Si 1.85 -2.72 10.08; Co 3.74 1.20 9.91; Co -3.78 1.20 9.91; Si -1.89 -2.76 10.15; Si -0.01 3.48 10.15; Si -0.04 4.85 -9.58; Si 1.87 5.18 9.36; Co 1.92 0.78 -10.71; Co -1.97 0.73 -10.75; Si 0.11 -3.08 -10.65; Si -5.65 -1.32 -9.55; Si -1.91 -5.89 -9.30; Si -2.03 3.13 -10.64; Si 1.99 3.15 -10.65; Co -1.90 -5.05 9.91; Si 3.73 3.51 10.08; Si -1.83 1.75 11.09; Si 1.78 1.77 11.10; Co 0.00 -2.14 11.42; Si -3.91 -3.11 -10.64; Si -0.10 -4.46 11.10; Si -0.03 0.22 12.01; Si 1.86 -1.41 -11.81; Si -1.91 -1.58 -11.81; Co -5.60 0.78 -10.71; Co 5.55 0.73 -10.75; Co 3.71 -2.19 11.40; Co -3.81 -2.19 11.40; Co 1.88 4.09 11.42; Si -3.76 0.08 11.89; Si 3.76 0.08 11.89; Si 5.69 1.75 11.08; Si -0.03 4.66 -11.81; Co 3.74 2.36 -12.00; Co -3.78 2.36 -12.00; Si -5.66 -1.41 -11.81; Si -1.91 -6.01 12.01"}, "run_times": ["relaxations with the learned potential PET-MAD, which propose the guest's sites, 2 runs (96 to 180 atoms): 50 to 604 s each on 16 vCPUs (AMD EPYC).", "r²SCAN relaxation, 16 runs (96 to 180 atoms): 70 to 425 s each on 8 vCPUs (AMD EPYC).", "r²SCAN single point, with a search for lower electronic states, in the DFT code, 2 runs (96 atoms): 477 to 528 s each on 8 vCPUs (AMD EPYC).", "PBEsol stresses of the perfect crystal, for its lattice, in the DFT code (3 atoms): 6 s on 16 vCPUs (AMD EPYC).", "PBEsol single point, with a search for lower electronic states, in the DFT code, 2 runs (96 atoms): 176 to 221 s each on 8 vCPUs (AMD EPYC).", "RPBE stresses of the perfect crystal, for its lattice, in the DFT code (3 atoms): 6 s on 16 vCPUs (AMD EPYC).", "RPBE single point, with a search for lower electronic states, in the DFT code, 2 runs (96 atoms): 163 to 244 s each on 8 vCPUs (AMD EPYC).", "r²SCAN single point, with a search for lower electronic states, in the DFT code, 8 runs (180 atoms): 53 to 76 s each on one H200.", "PBEsol single point, with a search for lower electronic states, in the DFT code, 2 runs (180 atoms): 21 s each on one H200.", "RPBE single point, with a search for lower electronic states, in the DFT code, 2 runs (180 atoms): 23 to 26 s each on one H200."]}